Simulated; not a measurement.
{"formula": "KFe2Mo2O10H3", "space_group": "C2/m", "property": "effective masses", "method": {"name": "r²SCAN+U without spin–orbit coupling or phonons, as the bare bands' conductivity masses, averaged over each edge's carriers at 300 K", "program": "The DFT code and BoltzTraP2 26.3.1"}, "notes": ["A carrier's mass is the harmonic mean over directions.", "The distance to the next band is the least at one k-point, among the states within 0.1 eV of the edge.", "The moments are held in their order, which a real crystal may have lost at 300 K. Another order, even of nearly the same energy, can halve or double a heavy mass.", "Values are capped at 50 mₑ. A heavier mass is only rough, and the interpolation's noise can make it far too light.", "These masses can depend strongly on the U, and with the same U two codes differed by a quarter in one of our tests. Real carriers in such a crystal may hop as small polarons, which are left out.", "Coordinates of k are in the reciprocal axes of the conventional cell.", "The remaining notes are on the crystal's structure and ground state.", "In our tests on oxides, the gap in r²SCAN with a U missed measured ones by 0.5 eV on average, and was about as often too wide as too narrow.", "r²SCAN+U can choose the wrong magnetic order, or give one to a crystal that really has none."], "caution": "Some of these results are doubtful; see the notes after them.", "structure": {"cell": {"a": 9.557, "b": 6.645, "c": 7.829, "beta": 116.21}, "sites": [["K", "2a", 0, 0, 0], ["Fe", "4f", 0.25, 0.25, 0.5], ["Mo", "4i", 0.4203, 0, 0.2182], ["O", "4i", 0.1423, 0, 0.5751], ["O", "4i", 0.2825, 0, 0.9817], ["O", "4i", 0.3189, 0, 0.366], ["O", "8j", 0.0395, 0.2832, 0.2634], ["H", "2c", 0, 0, 0.5], ["H", "4i", 0.177, 0, 0.7124]], "relaxed_in": "r²SCAN+U (U = 2.5 eV on Fe and 2.7 eV on Mo)", "starting_structure": "a calculated one from the Materials Cloud three-dimensional crystals database, as copied in the data set Massive Atomic Diversity"}, "values": {"electron_mass_mₑ": 4.7, "electron_masses_by_direction_mₑ": {"at 4° from a": 3.5, "along b": 4.6, "at 4° from the normal to the ab plane": 7.2}, "electron_density_of_states_mass_mₑ": 5.2, "effective_density_of_conduction_states_at_300_K_per_cm3": 3e+20, "conduction_bottom_at": "zone-boundary point k = (0.5, 0.5, −0.5)", "distance_to_the_next_conduction_band_of_its_spin_eV": 0.03, "hole_mass_mₑ": 14, "hole_masses_by_direction_mₑ": {"along a": 6.8, "along b": 15, "normal to the ab plane": "over 50"}, "hole_density_of_states_mass_mₑ": 17, "effective_density_of_valence_states_at_300_K_per_cm3": 1.7e+21, "valence_top_at": "zone-boundary point k = (1, 0, 0)", "distance_to_the_next_valence_band_of_its_spin_eV": 1.11}, "ground_state": {"method": "r²SCAN+U", "program": "dft", "energy_above_hull_meV_per_atom": 14, "magnetic_order": "antiferromagnetic"}, "notes_on_the_results": {"notes": ["Holes, whose edge lies at the zone-boundary point k = (1, 0, 0): 6.81 mₑ along a, 15.1 along b and 560 normal to the ab plane, with a harmonic mean of 14.0. Their density-of-states mass, with all bands and valleys, is 16.5 mₑ. At the edge's own wavevector, the next band of its spin lies 1.37 eV lower. Among the states within 0.1 eV of the edge, that vertical distance falls to about 1.11 eV.", "HSE06 puts the conduction bottom at zone-boundary point k = (0.5, 0.5, 0), so the electrons' masses may differ from these.", "HSE06 puts the valence top at zone-boundary point k = (0.5, 0.5, 0), so the holes' masses may differ from these."], "on_the_method": {"known_error": "We have no test on magnets or on bands as narrow as its electrons' and holes', whose masses depend strongly on the functional and the U, and whose real carriers often hop as small polarons."}}, "run_times": {"this_property": ["r²SCAN+U single point with band energies, 5 runs (18 atoms, 189 k-points, spin-polarised): from 32 s (bands at 40 k-points) to 74 s (bands at 297 k-points) on 16 vCPUs (AMD EPYC), summing to 4.2 min.", "BoltzTraP2, band interpolation and Boltzmann transport (18 atoms, 10 bands, 420 irreducible k-points): 11 s on 4 vCPUs (AMD EPYC).", "Together these used 68 vCPU-minutes."]}}